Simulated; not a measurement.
{"formula": "Sr2ZnWO6", "space_group": "P2_1/c", "property": "Bader charges", "method": {"name": "r²SCAN, with Bader's analysis of the density", "program": "our DFT code", "known_error": "In our tests on over 100 crystals, our DFT code's and VASP's mean charges of an element differed by 0.01 e in the median, and by about 0.3 e at most, in perchlorates, where our DFT code's match a calculation with all the electrons."}, "notes": ["A Bader charge is not an oxidation state: in a salt it's usually smaller, and in an alloy it also counts how the atoms share the space.", "Our own script averages the atoms' charges, and gives any maximum of the density on a bond between two like atoms of a non-metal or metalloid to those atoms.", "The values leave out spin–orbit coupling.", "The remaining notes are on the crystal's structure and ground state.", "In a wide-gap oxide of Ti, V, Nb, Ta, Mo or W, the gap in r²SCAN is typically 0 to 15% below the measured edge of absorption, by our tests.", "With spin–orbit coupling a gap in r²SCAN is usually too narrow, so it needn't be nearer the real one than the gap without."], "values": {"mean_charges_e": {"Sr": 1.64, "Zn": 1.41, "W": 3.11, "O": -1.3}, "mean_basin_volumes_Å3": {"Sr": 15.8, "Zn": 8.4, "W": 8.4, "O": 12.8}}, "structure": {"cell": {"a": 5.627, "b": 5.607, "c": 9.713, "beta": 125.35}, "sites": [["Sr", "4e", 0.2524, 0.0171, 0.7495], ["Zn", "2a", 0, 0, 0], ["W", "2d", 0.5, 0, 0.5], ["O", "4e", 0.2077, 0.0064, 0.2609], ["O", "4e", 0.2665, 0.7172, 0.0273], ["O", "4e", 0.3125, 0.2373, 0.0278]], "relaxed_in": "r²SCAN", "starting_structure": "a calculated one from the Materials Project"}, "ground_state": {"method": "r²SCAN", "program": "our DFT code", "energy_above_hull_meV_per_atom": 0, "magnetic_order": "none"}, "notes_on_the_results": {"notes": ["The remaining notes are on the crystal's structure and ground state.", "The crystal's relaxation began in space group P-1 with 40 atoms in the primitive cell, and ended within 0.03 Å of the higher symmetry of space group P2_1/c."]}, "run_times": {"this_property": ["Our DFT code, r²SCAN single point with Bader charges (20 atoms, 150 k-points): 20 s on 16 vCPUs (Intel Xeon)."]}}